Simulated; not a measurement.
{"series": "Single impacts of Ar at 75 eV on a free monolayer of h-BN, along the normal", "what_changes": "the aim", "about": "These values are gathered from the members' own records, and the series may have further members that aren't given here. A pair of members is compared in the methods that have both. The methods disagree on it if two put it in opposite orders, each by more than any stated margin, and it's otherwise too close to tell if one is within that margin. Signs are counted likewise. A percentage is null where the mean size is within the margin. Agreement between methods doesn't show that they're right.", "quantities": [{"quantity": "the share of its energy that the projectile takes away, in %", "methods_and_checks": ["Each value is from one trajectory of a neutral atom into a slab at rest, by Born–Oppenheimer dynamics in VASP in the functional that is named. It hasn't been checked against measurements. The periodic cells are small, which can change what leaves and the damage. Such cells were tested against much larger ones with Ar, on a learned potential. Where either cell lost an atom off its top, both lost as many in about 70%. The counts of broken bonds differed by 28% of their mean. Bonds are judged by distance."], "members": [{"member": "a point 0.1 Å from the highest B atom", "note": "In r²SCAN: The Ar goes right through the slab, and keeps 8.33 eV (11.1% of its energy). Knocked out through the back: B. Once relaxed, the slab's remaining atoms are within 0.3 Å of their places, and no bond between them is broken or new. Its own record lists a doubt.", "r²SCAN": 11.1}, {"member": "a point 0.1 Å from the middle of the widest gap between the top atoms", "note": "In r²SCAN: The Ar goes right through the slab, and keeps 29.11 eV (38.8% of its energy). Nothing else leaves within 496 fs. No bond is left broken or new.", "r²SCAN": 38.8}, {"member": "point 1 of an evenly scattered sequence", "note": "In r²SCAN: The Ar goes right through the slab, and keeps 12.30 eV (16.4% of its energy). Knocked out through the back: N and B. Once relaxed, the slab's remaining atoms are within 0.4 Å of their places, and no bond between them is broken or new. Its own record lists a doubt.", "r²SCAN": 16.4}]}, {"quantity": "the greatest kinetic energy of any of the slab's atoms, in eV", "methods_and_checks": ["Each value is from one trajectory of a neutral atom into a slab at rest, by Born–Oppenheimer dynamics in VASP in the functional that is named. It hasn't been checked against measurements."], "members": [{"member": "a point 0.1 Å from the highest B atom", "note": "Its own record lists a doubt.", "r²SCAN": 31.67}, {"member": "a point 0.1 Å from the middle of the widest gap between the top atoms", "r²SCAN": 6.46}, {"member": "point 1 of an evenly scattered sequence", "note": "Its own record lists a doubt.", "r²SCAN": 18.99}]}, {"quantity": "the potential energy at the step with the greatest force on the projectile, in eV", "methods_and_checks": ["Single points in VASP on structures from one r²SCAN trajectory for each member, counted from the slab at rest and the projectile far away. All the methods share those structures, and what an impact leaves is partly chance, so their agreement doesn't make a jump between members a trend. No such energy has been checked against a measurement."], "members": [{"member": "a point 0.1 Å from the highest B atom", "note": "Its own record lists a doubt.", "r²SCAN": 30.11, "r²SCAN+rVV10": 29.97, "PBEsol": 28.73, "RPBE": 30.38}, {"member": "a point 0.1 Å from the middle of the widest gap between the top atoms", "r²SCAN": 24.04, "r²SCAN+rVV10": 23.89, "PBEsol": 22.36, "RPBE": 24.02}, {"member": "point 1 of an evenly scattered sequence", "note": "Its own record lists a doubt.", "r²SCAN": 29.91, "r²SCAN+rVV10": 29.76, "PBEsol": 28.51, "RPBE": 30.14}], "agreement": {"margin": 0.2, "all methods": {"on_each_member's_sign": {"agree": 3, "disagree": 0}, "on_each_pair's_order": {"agree": 2, "disagree": 0, "too_close_to_tell": 1}}, "r²SCAN+rVV10 against r²SCAN": {"on_each_member's_sign": {"agree": 3, "disagree": 0}, "on_each_pair's_order": {"agree": 2, "disagree": 0, "too_close_to_tell": 1}, "mean_difference": -0.147, "mean_absolute_difference_as_percent_of_the_mean_size": 0.5, "mean_absolute_difference_in_changes_between_members_as_percent_of_their_mean_size": 0.2}, "PBEsol against r²SCAN": {"on_each_member's_sign": {"agree": 3, "disagree": 0}, "on_each_pair's_order": {"agree": 2, "disagree": 0, "too_close_to_tell": 1}, "mean_difference": -1.49, "mean_absolute_difference_as_percent_of_the_mean_size": 5.3, "mean_absolute_difference_in_changes_between_members_as_percent_of_their_mean_size": 4.9}, "RPBE against r²SCAN": {"on_each_member's_sign": {"agree": 3, "disagree": 0}, "on_each_pair's_order": {"agree": 2, "disagree": 0, "too_close_to_tell": 1}, "mean_difference": 0.16, "mean_absolute_difference_as_percent_of_the_mean_size": 0.6, "mean_absolute_difference_in_changes_between_members_as_percent_of_their_mean_size": 4.8}}}, {"quantity": "the lasting energy of the relaxed slab and of all that left it, in eV", "methods_and_checks": ["Single points in VASP on structures from one r²SCAN trajectory for each member, counted from the slab at rest and the projectile far away. All the methods share those structures, and what an impact leaves is partly chance, so their agreement doesn't make a jump between members a trend. No such energy has been checked against a measurement. The periodic cells are small, which can change what leaves and the damage. Such cells were tested against much larger ones with Ar, on a learned potential. Where either cell lost an atom off its top, both lost as many in about 70%. The counts of broken bonds differed by 28% of their mean. Bonds are judged by distance."], "members": [{"member": "a point 0.1 Å from the highest B atom", "note": "One k-point couples the damage to its periodic images, so each method's value includes +0.00 eV, by which a shifted 2×2 mesh changes r²SCAN's on the same structures. Its own record lists a doubt.", "r²SCAN": 16.28, "r²SCAN+rVV10": 16.35, "PBEsol": 16.97, "RPBE": 15.6}, {"member": "a point 0.1 Å from the middle of the widest gap between the top atoms", "note": "No bond is left broken or new."}, {"member": "point 1 of an evenly scattered sequence", "note": "One k-point couples the damage to its periodic images, so each method's value includes +0.00 eV, by which a shifted 2×2 mesh changes r²SCAN's on the same structures. Its own record lists a doubt.", "r²SCAN": 22.96, "r²SCAN+rVV10": 23.1, "PBEsol": 23.95, "RPBE": 21.55}], "agreement": {"margin": 0.3, "all methods": {"on_each_member's_sign": {"agree": 2, "disagree": 0}, "on_each_pair's_order": {"agree": 1, "disagree": 0}}, "r²SCAN+rVV10 against r²SCAN": {"on_each_member's_sign": {"agree": 2, "disagree": 0}, "on_each_pair's_order": {"agree": 1, "disagree": 0}, "mean_difference": 0.105, "mean_absolute_difference_as_percent_of_the_mean_size": 0.5, "mean_absolute_difference_in_changes_between_members_as_percent_of_their_mean_size": 1.0}, "PBEsol against r²SCAN": {"on_each_member's_sign": {"agree": 2, "disagree": 0}, "on_each_pair's_order": {"agree": 1, "disagree": 0}, "mean_difference": 0.84, "mean_absolute_difference_as_percent_of_the_mean_size": 4.3, "mean_absolute_difference_in_changes_between_members_as_percent_of_their_mean_size": 4.5}, "RPBE against r²SCAN": {"on_each_member's_sign": {"agree": 2, "disagree": 0}, "on_each_pair's_order": {"agree": 1, "disagree": 0}, "mean_difference": -1.05, "mean_absolute_difference_as_percent_of_the_mean_size": 5.3, "mean_absolute_difference_in_changes_between_members_as_percent_of_their_mean_size": 10.9}}}]}